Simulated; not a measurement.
{"step": "Al(CH3)ClI* → Al(CH3)I* + Cl*", "face": "Al₃Ta(110)", "about": "Part of a network of reactions for the thermal atomic layer deposition of Al3Ta on itself. The slab was cut from the crystal at rev-vdW-DF2's lattice (a = 3.846, c = 8.550 Å), and is 8.1 Å thick, with its lowest 57% of atoms held and Al outermost. In rev-vdW-DF2 it had the lowest surface energy of 23 endings of 9 low-index faces that aren't polar, each in its smallest cell, at chemical potentials midway between those of the film's equilibria with its two neighbouring solids. In rev-vdW-DF2's tests of this slab with Cl, CO and an adatom, a finer k-mesh than the energies' moved an energy of adsorption by up to 0.01 eV (0.7%), a wider cell (where the site was the same) by 0.01 eV (0.6%), and more held layers by 0.04 eV (2.3%), where the percentages are of those energies' mean size.", "method": "Plane-wave PAW DFT in our DFT code. rev-vdW-DF2 made the structures and vibrations, from starts that learned potentials proposed, and r²SCAN+rVV10, optB88-vdW and RPBE are single points on those structures. optB88-vdW is close kin to rev-vdW-DF2, so their agreement shows little, and RPBE has no dispersion, so it binds large fragments too weakly. A star marks what is adsorbed. Each fragment is alone in its cell on a clean face, where a film that grows is crowded and rough. Energies are electronic, with no zero-point energy unless they say so. The slab is Al66Ta18, with its lowest 48 atoms held, in a cell of 1.40 nm² by 25 Å, with a dipole correction. Its k-mesh is 2×2 shifted for structures and 3×3 for energies, which are extrapolated from a Gaussian smearing of 0.2 eV. Each energy had a search for lower electronic states. rev-vdW-DF2's also tested for a magnet, and the other methods have spin only where it found one. Wavenumbers are with the slab held still, so by the reduced mass the stretch of a bond to one of its atoms is too low, by up to about half where that atom is much the lighter. Reactants and products are each at their lowest found, and apart, from runs that aren't among those timed here. Free molecules and solids were relaxed in rev-vdW-DF2 too, in cells and meshes of their own, and each method has one cutoff for them and the slab. Atoms count as bonded within 1.22 times the sum of their covalent radii plus 0.1 Å, and hollows of different stacking aren't told apart.", "search": "The learned potential PET-MAD began 18 scans and 40 guesses with the bonds half made, and refined the lowest, which it also tried at 24 other places. Another learned potential climbed from 32 copies of the lowest tops. DFT tried 2 of the lowest paths, and a lower one may exist. Moves between sites and conformers are taken to be faster than the step. One calculator jumped between all these structures, which is the likely cause of any warning on its trajectory's energy.", "known_errors": ["Against 15 barriers of small molecules on Ru, Rh, Ir and NiAl, derived from measurements (three are those of functionals that match molecular beams, one of them RPBE), the mean absolute error was 0.41 eV (46% of the mean size) in rev-vdW-DF2, 0.50 (55%) in r²SCAN+rVV10, 0.35 (39%) in optB88-vdW and 0.16 (18%) in RPBE. On average rev-vdW-DF2 put the 7 from the gas 0.56 eV (77%) too low, the 5 splittings on the surface 0.29 eV (31%) too low and the 3 recombinations 0.28 eV (22%) too high. In rev-vdW-DF2, 29 differences between them of over 0.2 eV (0.87 on average) were 58% off, and 86% had the right sign. So rev-vdW-DF2 missed our pass mark (0.2 eV and 25%, with differences under 50% off and 85% right in sign). RPBE met it. Trends between faces are barely tested. No measured case had a halogen, a precursor or a large ligand, or was on Mo or a silicide.", "In all 26 whole reactions that were checked against tabulated enthalpies (of metal halides, carbonyls and RuO₄), all four methods put the way from the gaseous precursor to the film too far uphill, by a mean 1.6 to 1.9 eV a molecule (47% to 57% of the mean size). Their spread doesn't show this error, and how it's shared among the steps is unknown.", "A random 162 steps were searched again on PET-MAD alone, about three times as hard and from another seed. In rev-vdW-DF2 its top was over 0.1 eV lower (about 14% of a typical barrier) in 24, and that much higher in 11. Only 10 of the lower ones were converged saddles that lead to the products, and those were at most 0.5 eV lower.", "As a test of the program alone, VASP made r²SCAN+rVV10 single points on the same structures for 1099 steps of smaller fragments without spin. Its barriers differed from our DFT code's by a mean 0.004 eV (0.6% of their mean size), and by at most 0.03."], "outcome": "In DFT a rough band between a minimum of the reactants and one of the products showed no saddle above both, so the top is the highest minimum on it.", "top_above_the_reactants_eV": {"rev-vdW-DF2": 0.36, "r²SCAN+rVV10": 0.4, "optB88-vdW": 0.37, "RPBE": 0.33, "range": "0.07 eV, 19% of their mean size (0.04 eV without RPBE)"}, "top_above_the_free_molecule_eV": {"rev-vdW-DF2": -1.74, "r²SCAN+rVV10": -1.83, "optB88-vdW": -1.71, "RPBE": -0.85, "range": "0.98 eV, 64% of their mean size (0.12 eV without RPBE)", "signs": "agree"}, "reaction_energy_eV": {"rev-vdW-DF2": 0.43, "r²SCAN+rVV10": 0.49, "optB88-vdW": 0.45, "RPBE": 0.34, "range": "0.15 eV, 35% of their mean size (0.06 eV without RPBE)", "signs": "agree"}, "rates": {"about": "By transition-state theory, at kT/h over the highest in free energy of the top and the two sides, with no tunnelling, diffusion or count of equivalent paths. Where two fragments meet, a constant is per site, and is to be multiplied by both coverages. The adsorbate's atoms vibrate harmonically on a rigid slab, with imaginary modes and those under 50 cm⁻¹ raised to that, which understates the entropy of what is loosely bound.", "°C": [200, 300, 400], "forward": {"rev-vdW-DF2_zero_point_change_to_the_top_eV": -0.01, "rev-vdW-DF2_prefactor_over_the_top_at_300_°C_per_s": "5.7e+13", "log10_rate_constant_per_s": {"rev-vdW-DF2": [8.9, 9.8, 10.5], "r²SCAN+rVV10": [8.3, 9.3, 10.0], "optB88-vdW": [8.8, 9.7, 10.3], "RPBE": [9.9, 10.6, 11.1], "range": [1.6, 1.3, 1.1], "range_without_RPBE": [0.6, 0.5, 0.5]}}, "backward": "In every method its free energy only falls, so it's at the theory's ceiling of kT/h, about 1e13 per s.", "from_the_gas": {"about": "Of an ideal gas that is trapped at every collision, and then either leaves or takes this step, on 15 sites a nm².", "collisions_per_site_and_s_at_10_Pa": [5600.0, 5100.0, 4700.0], "log10_chance_per_collision": {"rev-vdW-DF2": [0.0, 0.0, 0.0], "r²SCAN+rVV10": [0.0, 0.0, 0.0], "optB88-vdW": [0.0, 0.0, 0.0], "RPBE": [0.0, 0.0, 0.0], "range": [0.0, 0.0, 0.0], "range_without_RPBE": [0.0, 0.0, 0.0]}}}, "in_rev-vdW-DF2": {"apart": {"Al(CH3)ClI*": "Al to 4 Al and 1 Ta; Cl to 1 Al; I to 1 Al", "Al(CH3)I*": "Al to 4 Al and 1 Ta; I to 1 Al", "Cl*": "Cl to 2 Al"}, "along_the_path": {"before": {"eV_against_the_top_on_the_structures_mesh": -0.35, "parting_Al1–Cl6_Å": 2.39, "bonded": "Al to 4 Al and 1 Ta; Cl to 1 Al; I to 1 Al"}, "top": {"eV_against_the_top_on_the_structures_mesh": 0.0, "parting_Al1–Cl6_Å": 3.56, "bonded": "Al to 4 Al and 1 Ta; Cl to 2 Al; I to 1 Al"}, "after": {"eV_against_the_top_on_the_structures_mesh": 0.0, "parting_Al1–Cl6_Å": 3.56, "bonded": "Al to 4 Al and 1 Ta; Cl to 2 Al; I to 1 Al"}}, "at_the_top": {"bonds_to_the_slab_Å": {"Al1–Ta(s)": [2.69], "Al1–Al(s)": [2.84, 2.96, 3.03, 3.13], "Cl6–Al(s)": [2.39, 2.49], "I7–Al(s)": [2.77]}, "own_bonds_Å": {"Al1–C2": 1.98, "C2–H3": 1.1, "C2–H4": 1.1, "C2–H5": 1.1, "Al1–I7": 2.77}, "bader_charge_e": -1.11, "bader_charges_e": {"Al1": 1.19, "C2": -0.73, "H3": -0.01, "H4": 0.01, "H5": 0.01, "Cl6": -0.87, "I7": -0.72}, "work_function_eV": {"clean": 4.01, "with_it": 4.29}, "d_band_centre_of_the_bonded_atoms_when_clean_eV": 0.47, "largest_move_of_a_slab_atom_Å": 0.11, "wavenumbers_cm-1": "20 40 42 60 67 84 89 138 158 190 215 239 600 622 650 1166 1385 1394 2917 2990 3011", "structure_Å": "Al1 0.00 0.00 1.47; C2 -1.04 -0.74 2.98; H3 -2.08 -0.96 2.68; H4 -0.59 -1.68 3.35; H5 -1.07 -0.03 3.82; Cl6 2.89 -1.98 2.08; I7 1.54 1.86 2.84; Ta(s) 0.27 -0.08 -1.21; Al(s) 1.64 -2.27 0.07; Al(s) -1.14 2.11 -0.05; Al(s) -1.12 -2.28 -0.05; Al(s) 1.68 2.11 0.08; Al(s) 4.36 -2.23 0.08"}}, "notes": ["No barrier was sought between the gas and its adsorbed state.", "In rev-vdW-DF2, r²SCAN+rVV10, optB88-vdW the top lies below the reactants or the products, so the barrier is only the rise to the higher of those."], "run_times": ["a search for a fragment's poses with the learned potential PET-MAD (91 atoms): 751 s on 16 vCPUs (Intel Xeon).", "a search for a step's saddles with the learned potential PET-MAD (91 atoms): 665 s on 16 vCPUs (Intel Xeon).", "rev-vdW-DF2 search for a saddle and its ends in our DFT code, with the learned potential PET-MAD choosing the steps (91 atoms): 1,182 s on 16 vCPUs (AMD EPYC).", "rev-vdW-DF2 relaxation of a slab in our DFT code (84 atoms): 35 s on 16 vCPUs (AMD EPYC).", "rev-vdW-DF2 single point on a slab in our DFT code, with a search for lower electronic states, 3 runs (84 to 91 atoms): 18 to 671 s each on 16 vCPUs (AMD EPYC, Intel Xeon).", "r²SCAN+rVV10 single point on a slab in our DFT code, with a search for lower electronic states, 2 runs (84 to 91 atoms): 126 to 136 s each on 16 vCPUs (AMD EPYC).", "optB88-vdW single point on a slab in our DFT code, with a search for lower electronic states, 2 runs (84 to 91 atoms): 29 to 45 s each on 16 vCPUs (AMD EPYC).", "RPBE single point on a slab in our DFT code, with a search for lower electronic states, 2 runs (84 to 91 atoms): 28 to 41 s each on 16 vCPUs (AMD EPYC).", "searches for saddles and their ends with a learned potential, and not DFT (91 atoms): 14 s on one shared H100.", "rev-vdW-DF2 force constants of an adsorbate by finite differences in our DFT code, 2 runs (91 atoms): 223 to 486 s each on 16 vCPUs (AMD EPYC)."]}